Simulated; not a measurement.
{"formula": "Zr2Ni7", "space_group": "C2/m", "property": "surface energy and work function", "of": {"face": "(1 1 0)", "termination": "half a plane of Ni, with Zr at 0.43 Å, Ni at 0.81 Å and Ni at 1.80 Å beneath it as cut"}, "method": {"name": "r²SCAN on a slab", "program": "dft", "known_error": "In our r²SCAN tests, work functions were 0.2 eV too low on average and up to 0.7 (37 faces of 16 crystals), and five elements' mean surface energies within 21% of measurement; compounds' are untested."}, "notes": ["The slab has no spin, so any moment that Ni would take up at the face is left out.", "The surface stress is rough: in our test on one face of a metal, it went from 0.8 to 1.9 N/m with the mesh and the thickness.", "The cut leaves half of one plane on each side, and a face that ends in a whole plane can have very different values.", "The cut breaks 41.4 Zr–Ni (2.76 to 2.87 Å), 24.1 Ni–Ni (2.32 to 2.70 Å) and 6.9 Zr–Zr (3.27 Å) bonds per nm², for the two new faces together.", "The slab is bare and stoichiometric. A learned potential (PET-OMat) chose its cut and starting positions, from which r²SCAN relaxed it. A reconstruction may have been missed, and no other thickness was tried."], "structure": {"cell": {"a": 4.648, "b": 8.157, "c": 6.241, "beta": 106.03}, "sites": [["Zr", "4i", 0.3917, 0, 0.7277], ["Ni", "2a", 0, 0, 0], ["Ni", "4e", 0.25, 0.25, 0], ["Ni", "8j", 0.1269, 0.1663, 0.3434]], "relaxed_in": "r²SCAN", "starting_structure": "a calculated one from the Materials Project", "slab": {"atoms": 54, "thickness_A": 11.8, "surface_cell": {"a": 4.69, "b": 12.48, "gamma": 82.1}}}, "values": {"surface_energy_J_per_m2": 2.48, "work_function_eV": 3.38, "tensile_surface_stress_averaged_over_directions_N_per_m": 1.4, "outer_atoms_move_out_from_slab_middle_A": {"Ni": -0.05}}, "ground_state": {"method": "r²SCAN", "program": "dft", "energy_above_hull_meV_per_atom": 0, "magnetic_order": "none"}, "notes_on_the_results": {"notes": ["Another cut of this face gives 2.45 J/m², as the mean of its two sides.", "Another cut of this face gives 2.49 J/m², as the mean of its two sides."]}, "run_times": {"this_property": ["The learned potential PET-OMat, first guess at the structure, which DFT may not use (9 atoms): 8 s on 4 vCPUs (Intel Xeon).", "The learned potential PET-OMat, screening and relaxations of candidate slabs, 4 runs (at most 112 atoms): from 53 s (1 face) to 4.1 min (13 faces) on 16 vCPUs (AMD EPYC), summing to 8.1 min.", "r²SCAN relaxation in a fixed cell, 5 runs (cell with vacuum): from 28 s (27 atoms, 64 k-points, 5 steps) to 79 s (54 atoms, 24 k-points, 4 steps) on 16 vCPUs (AMD EPYC), summing to 4.6 min.", "r²SCAN single point, 9 runs: from 21 s (9 atoms, 1,584 k-points) to 1.9 min (54 atoms, 60 k-points, cell with vacuum) on 16 vCPUs (AMD EPYC), summing to 9.2 min.", "Together these used 5.8 vCPU-hours.", "These runs were for 5 cuts of its faces together."]}}